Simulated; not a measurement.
{"formula": "Ti3Al", "space_group": "P6_3/mmc", "property": "lattice thermal conductivity", "of": {"temperature_K": 300}, "method": {"name": "the phonons' Boltzmann equation with three-phonon, four-phonon and isotope scattering but none by electrons, and wave-like tunnelling between branches, on forces from r²SCAN", "program": "The DFT code, phono3py 4.13 and FourPhonon 1.3, with our own scripts for the force constants", "known_error": "In our test on six metals, against the lattice's part in published calculations that have the electrons' scattering, three came within 15% and three were about 2 to 4 times too high, and four carbides and nitrides that we checked for their high values were 4 to 9 times too high."}, "notes": ["The conductivity is a mean over directions, for the perfect lattice as it is at 0 K, whether or not that survives to this temperature.", "The force constants were fitted to the forces in 78 randomly displaced supercells, without the long-range forces of Born charges, which need a gap.", "In r²SCAN the crystal has no gap, or one of under 0.1 eV. Heat that electrons carry, which is most of a good metal's, is left out, and so is their scattering of phonons. In our test, InAs, InSb and black phosphorus, whose calculated gaps are under 0.1 eV, came within 13% of their measured conductivities. Cu, TiC and θ-TaN came within 15% of the lattice's part in published calculations that have that scattering, but W was 4 times as high. Al was about 2 to 3.5 times as high as published even without it.", "The strongest bonds set the cubic forces' share, which says little of a loosely held atom.", "The carriers' medians are weighted by the heat that each mode carries, and that of the free path needn't be the product of the other two. These medians follow whichever modes still carry the heat, so more scattering can raise them.", "Branches are counted from the lowest at each wavevector.", "The phonons' mesh has 1,573 wavevectors, and a listed mode's share of the heat is that of all its equivalent wavevectors together. The modes nearest Γ also stand for the longer waves that the mesh misses, so their shares, and those of the lowest frequencies, depend on the mesh.", "Tunnelling between branches is in the conductivity, and is left out of the shares of the heat and of the medians. Tunnelling isn't calculated again for any figure in grains, with one isotope or without four-phonon scattering.", "The grains' walls are taken to scatter every phonon.", "The heat capacity and the diffusivity too are the vibrations' alone.", "The supercells' electrons are smeared by 0.2 eV, which weakens any anomaly that comes from the Fermi surface.", "Wavevectors q are in the reciprocal axes of the conventional cell."], "caution": "The crystal's structure or ground state is in some doubt; see the notes after the results.", "values": {"conductivity_W_per_m_K": 17, "conductivity_by_axis_W_per_m_K": {"a": 14, "b": 14, "c": 23}, "isotopically_pure_conductivity_W_per_m_K": 18, "conductivity_in_100_nm_grains_W_per_m_K": 12, "lattice_thermal_diffusivity_mm2_per_s": 7.5, "isochoric_heat_capacity_MJ_per_m3_K": 2.25, "heat_carriers": {"median_free_path_nm": 31, "median_speed_km_per_s": 3.6, "median_lifetime_ps": 9.3, "percent_of_heat_capacity_that_carries_half_the_heat": 3.6}, "frequency_below_which_heat_is_carried_cm-1": {"50%": 123, "90%": 231}, "percent_of_heat_by_frequency_cm-1": {"0 to 25": 3, "25 to 50": 12, "50 to 75": 10, "75 to 100": 12, "100 to 125": 14, "125 to 150": 10, "150 to 175": 7, "175 to 200": 12, "200 to 225": 9, "225 to 250": 7, "over 250": 4}, "percent_of_heat_by_branch": {"1": 16, "2": 20, "3": 26, "4": 2, "5": 3, "6": 3, "7 to 24": 30}, "modes_that_carry_the_most_heat": [{"branch": 3, "at": "q = (1/11, 0, 1/13)", "equivalent_wavevectors": 12, "frequency_cm-1": 57, "speed_km_per_s": 6.8, "lifetime_ps": 32, "percent_of_heat": 3.3}, {"branch": 3, "at": "q = (1/11, 0, 0)", "equivalent_wavevectors": 6, "frequency_cm-1": 41, "speed_km_per_s": 6.7, "lifetime_ps": 48, "percent_of_heat": 2.8}, {"branch": 3, "at": "q = (0, 0, 1/13)", "equivalent_wavevectors": 2, "frequency_cm-1": 42, "speed_km_per_s": 7.4, "lifetime_ps": 100, "percent_of_heat": 2.4}, {"branch": 2, "at": "q = (1/11, 0, 1/13)", "equivalent_wavevectors": 12, "frequency_cm-1": 34, "speed_km_per_s": 4.1, "lifetime_ps": 51, "percent_of_heat": 1.9}, {"branch": 3, "at": "q = (1/11, 0, 2/13)", "equivalent_wavevectors": 12, "frequency_cm-1": 89, "speed_km_per_s": 6.8, "lifetime_ps": 18, "percent_of_heat": 1.4}, {"branch": 2, "at": "q = (1/11, 0, 0)", "equivalent_wavevectors": 6, "frequency_cm-1": 24, "speed_km_per_s": 3.8, "lifetime_ps": 69, "percent_of_heat": 1.3}, {"branch": 1, "at": "q = (1/11, 0, 1/13)", "equivalent_wavevectors": 12, "frequency_cm-1": 30, "speed_km_per_s": 3.7, "lifetime_ps": 39, "percent_of_heat": 1.2}, {"branch": 3, "at": "q = (1/11, 1/11, 1/13)", "equivalent_wavevectors": 12, "frequency_cm-1": 79, "speed_km_per_s": 6.3, "lifetime_ps": 16, "percent_of_heat": 1.1}], "heat_capacity_weighted_anharmonic_linewidth_percent_of_frequency": 0.61, "cubic_forces_at_classical_thermal_displacements_percent_of_harmonic": 12, "four_phonon_percent_of_heat_carrying_phonons_scattering": 4, "tunnelling_percent_of_conductivity": 2}, "structure": {"cell": {"a": 5.747, "c": 4.631}, "sites": [["Ti", "6h", 0.8298, 0.6596, 0.25], ["Al", "2c", "1/3", "2/3", 0.25]], "relaxed_in": "r²SCAN", "starting_structure": "a calculated one from the Materials Project"}, "ground_state": {"method": "r²SCAN", "program": "dft", "energy_above_hull_meV_per_atom": 0, "magnetic_order": "none"}, "notes_on_the_results": {"notes": ["The conductivity would be 4% higher without four-phonon scattering, and 1% lower in the relaxation-time approximation.", "Our own correction for the longest sound waves, which phono3py's mesh samples poorly, gives 6% of the conductivity.", "A separate calculation of its harmonic spectrum, by frozen waves, found no imaginary mode at its own wavevectors.", "The remaining notes are on the crystal's structure and ground state.", "Learned potentials relaxed some other structures of this formula and put them higher, and DFT didn't calculate them, so one may still be lower."]}, "run_times": {"this_property": ["Drawing of randomly displaced supercells: 1 s on 4 vCPUs (Intel Xeon).", "r²SCAN single point, 82 runs: from 12 s (24 atoms, 60 k-points) to 1.8 min (40 atoms, 45 k-points) on 16 vCPUs, summing to 69 min.", "phono3py and FourPhonon, phonon Boltzmann transport with three-phonon scattering and randomly sampled four-phonon processes, after a fit of force constants to given forces (8 atoms, 1,573 three-phonon q-points): 3.6 min on 16 vCPUs (AMD EPYC).", "Together these used 19 vCPU-hours."]}}